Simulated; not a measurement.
{"formula": "Ca3SnTe4", "space_group": "P4/mmm", "property": "band gap", "method": {"name": "HSE06, without phonons or spin–orbit coupling, but for the values that name the coupling", "program": "dft"}, "notes": ["The change that spin–orbit coupling makes to the gap is from HSE06 made self-consistent with it.", "In our tests on 16 gaps under 4 eV, HSE06 with the coupling was 0.2 eV narrower than measured on average, and it can be 1 eV narrower in an ionic crystal."], "structure": {"cell": {"a": 4.486, "c": 12.738}, "sites": [["Ca", "1a", 0, 0, 0], ["Ca", "2h", 0.5, 0.5, 0.2498], ["Sn", "1b", 0, 0, 0.5], ["Te", "1c", 0.5, 0.5, 0], ["Te", "1d", 0.5, 0.5, 0.5], ["Te", "2g", 0, 0, 0.2499]], "relaxed_in": "r²SCAN+rVV10", "starting_structure": "a calculated one, made by putting other elements into a structure from the Materials Project or the Crystallography Open Database and relaxing it with the learned potential PET-OMat"}, "values": {"band_gap_eV": 0.97, "gap_type": "direct", "valence_top_at": "X", "conduction_bottom_at": "X", "least_direct_gap_eV": 0.97, "band_gap_with_spin_orbit_eV": 0.84, "least_direct_gap_with_spin_orbit_eV": 0.84}, "ground_state": {"method": "r²SCAN+rVV10", "program": "dft", "energy_above_hull_meV_per_atom": 12, "band_gap_eV": 0.8, "band_gap_with_spin_orbit_eV": 0.66, "magnetic_order": "none"}, "notes_on_the_results": {"on_the_method": {"known_error": "In our tests on 27 semiconductors to which it gave under 1 eV, HSE06 missed the measured gap by 0.2 eV on average."}}, "run_times": {"this_property": ["HSE06 single point with band energies (8 atoms, 72 k-points, bands at 3 k-points): 20 s on 16 vCPUs (AMD EPYC).", "HSE06 single point (8 atoms, 16 k-points): 14 s on 16 vCPUs (AMD EPYC).", "HSE06+SOC single point (8 atoms, 16 k-points): 33 s on 16 vCPUs (AMD EPYC).", "Together these used 18 vCPU-minutes."]}}